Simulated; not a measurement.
{"formula": "TiAsTe", "space_group": "Immm", "property": "surface energy and work function", "of": {"face": "(0 1 3)", "termination": "Te, with Ti at 1.71 Å, As at 2.04 Å and Te at 3.32 Å beneath it as cut"}, "method": {"name": "r²SCAN on a slab", "program": "dft", "known_error": "In our r²SCAN tests, work functions were 0.2 eV too low on average and up to 0.7 (37 faces of 16 crystals), and five elements' mean surface energies within 21% of measurement; compounds' are untested."}, "notes": ["The surface stress is rough: in our test on one face of a metal, it went from 0.8 to 1.9 N/m with the mesh and the thickness.", "The cut isn't flat, but goes round some atoms.", "The slab is bare and stoichiometric. A learned potential (PET-OMat) chose its cut and starting positions, from which r²SCAN relaxed it. A reconstruction may have been missed, and no other thickness was tried.", "The values leave out spin–orbit coupling."], "caution": "Some of these results are doubtful; see the notes after them.", "structure": {"cell": {"a": 3.597, "b": 5.266, "c": 12.853}, "sites": [["Ti", "4i", 0, 0, 0.3823], ["As", "4g", 0, 0.2469, 0], ["Te", "4j", 0.5, 0, 0.2107]], "relaxed_in": "r²SCAN", "starting_structure": "a measured one from the Crystallography Open Database", "slab": {"atoms": 60, "thickness_A": 16.6, "surface_cell": {"a": 7.19, "b": 10.34, "gamma": 80.0}}}, "values": {"surface_energy_J_per_m2": 0.75, "work_function_eV": 5.16, "tensile_surface_stress_averaged_over_directions_N_per_m": 1.2, "outer_atoms_move_out_from_slab_middle_A": {"Te": {"least": -1.6, "greatest": 0.33}}}, "ground_state": {"method": "r²SCAN", "program": "dft", "energy_above_hull_meV_per_atom": 14, "magnetic_order": "none"}, "notes_on_the_results": {"notes": ["Relaxing forms new As–Te bonds of 2.71 Å, and doubles the face's cell.", "It moves Te atoms by up to 1.6 Å, so the values are of a face that has rearranged, and may no longer end as it was cut.", "The cut breaks 16.4 Ti–Te (2.89 Å) and 2.7 As–As (2.60 Å) bonds per nm², besides 16.4 Te–Te (3.35 Å) contacts, for the two new faces together."]}, "run_times": {"this_property": ["The learned potential PET-OMat, first guess at the structure, which DFT may not use (6 atoms): 11 s on 4 vCPUs (AMD EPYC).", "The learned potential PET-OMat, screening and relaxations of candidate slabs, 3 runs (at most 112 atoms): from 68 s (1 face) to 2.4 min (13 faces) on 16 vCPUs (AMD EPYC), summing to 4.8 min.", "r²SCAN relaxation in a fixed cell, 3 runs (cell with vacuum): from 36 s (18 atoms, 66 k-points, 5 steps) to 14 min (60 atoms, 24 k-points, 15 steps) on 16 vCPUs (AMD EPYC), summing to 19 min.", "r²SCAN single point, 6 runs: from 20 s (6 atoms, 1,792 k-points) to 3.6 min (60 atoms, 48 k-points, cell with vacuum) on 16 vCPUs (AMD EPYC), summing to 9.4 min.", "Together these used 8.9 vCPU-hours.", "These runs were for 3 cuts of its faces together."]}}